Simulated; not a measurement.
{"formula": "Ag4Si", "space_group": "P-42_1c", "property": "relaxed structure and formation energy", "method": {"name": "r²SCAN", "program": "dft", "known_error": "On alloys and other crystals with few anions or none in our tests, it missed measured formation enthalpies by 0.05 eV per atom and volumes by 1.5% on average. Its competing phases and elements may have used any of our builds. Put on one zero, their energies agreed within 0.13 meV per atom in nine of ten, but about one magnetic run in fifty ended in another state."}, "notes": ["A learned potential took the relaxation's first steps, and DFT finished it. No distortion of lower symmetry was looked for, except any that an order of spins or orbitals brings, so the crystal may be unstable against one.", "The hull is built from a list of measured and predicted phases of these elements, in the same method. Most of those were relaxed by a learned potential and then loosely by DFT, which in a few left the potential's cell as it was.", "In our tests the cohesive energies of 22 transition metals missed by 0.4 eV per atom on average, and a compound carries its elements' errors in proportion.", "The states at the Fermi level are averaged over about 0.1 eV.", "The formation energy is relative to fcc Ag and diamond Si.", "Our list of phases has no other structure of this formula, so none was compared."], "values": {"formation_energy_eV_per_atom": 0.107, "energy_above_hull_meV_per_atom": 107, "cohesive_energy_eV_per_atom": 3.12, "band_gap_eV": 0.0, "states_at_fermi_level_per_eV_per_atom": 0.08, "unenhanced_sommerfeld_coefficient_mJ_per_K2_per_mol_of_atoms": 0.19, "density_g_per_cm3": 8.69, "volume_Å3_per_atom": 17.57, "magnetic_order": "none", "dimensions_of_bonding": 3, "is_polar": false, "nearest_neighbours_Å": {"Ag–Si": 2.54}, "neighbours": {"Ag": "2 Si at 2.54 Å (146° apart) and 10 Ag at 2.93 to 3.26 Å", "Si": "8 Ag at 2.54 Å [triangular dodecahedron]"}, "lowest_mixture_of_other_formulas": [{"formula": "Ag", "share_of_atoms": 0.8}, {"formula": "Si", "share_of_atoms": 0.2}], "energy_above_that_mixture_meV_per_atom": 107}, "structure": {"cell": {"a": 5.522, "c": 5.761}, "sites": [["Ag", "8e", 0.1536, 0.2484, 0.3401], ["Si", "2a", 0, 0, 0]], "relaxed_in": "r²SCAN", "before_relaxation": {"source": "a calculated one from the Alexandria database", "space_group": "P-42_1c", "cell": {"a": 5.566, "c": 5.821}, "sites": [["Ag", "8e", 0.1508, 0.2517, 0.3401], ["Si", "2a", 0, 0, 0]]}}, "notes_on_the_results": {"notes": ["No lower state came from starting with parallel spins.", "It has no gap, as the valence and conduction bands overlap, by at least 0.35 eV."]}, "run_times": {"relaxation_and_ground_state": ["The learned potential PET-MAD, first guess at the structure, which DFT may not use (10 atoms): 11 s on 4 vCPUs (Intel Xeon).", "r²SCAN single point, 5 runs (10 atoms): from 15 s (54 k-points, spin-polarised) to 33 s (192 k-points, spin-polarised, light settings) on 4 vCPUs (Intel Xeon), summing to 2.0 min.", "r²SCAN relaxation (10 atoms, 250 k-points, 7 steps): 13 s on 16 vCPUs (AMD EPYC).", "r²SCAN single point with band energies, 2 runs (10 atoms, 250 k-points): 13 s (bands at 138 k-points) and 38 s (bands at 405 k-points) on 16 vCPUs.", "r²SCAN single point with band energies, 2 runs (10 atoms, 250 k-points): 27 s (bands at 18 k-points) and 41 s (bands at 33 k-points) on 4 vCPUs (Intel Xeon).", "Together these used 30 vCPU-minutes."]}}